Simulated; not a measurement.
{"material": "Hf0.5Zr0.5O2 with Mn on 6.25% of the cation sites and compensating vacancies on 3.12% of the O sites, stress-free", "series": ["Hf0.5Zr0.5O2 with 2 X on cation sites and 2 anion vacancies, in a cell of 32 formula units, stress-free: the element X changes", "Hf0.5Zr0.5O2 with n Mn on cation sites and n anion vacancies, in a cell of 32 formula units, stress-free: the number n changes", "Fluorite oxides with 2 Mn on cation sites and 2 anion vacancies, in a cell of 32 formula units, stress-free: the host changes"], "method": "Plane-wave PAW DFT in our DFT code, with static nuclei, in a neutral periodic cell of 32 formula units, Hf15Zr15Mn2O62. Structures were searched with the learned potential PET-MAD, which also proposed the steps, and relaxed on r²SCAN+rVV10's forces at the k-point (¼, ¼, ¼). Values in r²SCAN, PBEsol and LDA are each relaxed again in that functional, on its own lattice, and HSE06's are single points on the r²SCAN+rVV10 structures. Energies, gaps and charges are taken on four k-points that include Γ, after a search for lower electronic states, which also tries spin in the main method, and in the others if the gap is narrow. A gap is between the last filled and the first empty level there, a defect's included. The smooth cutoff is centred at 570 eV, or 510 eV in HSE06. The cell's edges are free and its angles held, but for the monoclinic phase's own. The polar phase's long axis is a, its polar and spacer layers alternate along b, and its polar axis is c. Space groups are those of the pure oxides. Each phase was tested for a plateau by relaxing its atoms further, towards 0.001 eV/Å, and then its cell if they moved, and any fall of over 0.5 meV per formula unit was kept. The cations are in one fixed quasi-random arrangement. The moments of Mn start high and parallel, and there is no Hubbard U. The search for lower states seldom changes that order, though opposed moments can lie lower, and by unlike amounts in different structures. Coordinations are Hoppe's effective ones, with their weighted bond lengths. PET-MAD tried each compensating vacancy or guest anion on each site in turn, separately in each stress-free phase. With several such vacancies that reaches only a few of their arrangements, so a phase's lowest one may lie several to tens of meV per formula unit under the one that is given. The search for the tetragonal phase leans against forms in which Hf and Zr lose their eighth bond, and of two searches for a sevenfold phase, one that keeps it whole is preferred to one that half collapses. Two cells' levels are lined up by the mean electrostatic potential at their O atoms. There is no vibrational, surface or interface energy.", "known_errors": ["The checks against measurements give mean differences, for r²SCAN+rVV10 unless another method is named. Our marks were set beforehand. A value's is in brackets, and changes between compositions or stresses have to be within 50% of their size, with 80% going the right way.", "The polar phase's lattice constants, against measured ones of HfO2 with Ce, Y or Zr and of ZrO2: 0.6% off on 16 values (mark 1%). This met our marks.", "The HSE06 gap, against a film of Hf0.5Zr0.5O2: 6% too high on 1 value (mark 10%). This met our marks.", "The tetragonal phase's energy over the monoclinic's at 0 K, against the heats of that change in hot HfO2 and ZrO2: 28% too high on 2 values (mark 30%); the change is 98% off. This missed our marks.", "Whether the dopants with which one lab found a high remanent polarisation (Y, La, Sr, Ba, Nd, Sm and Er) favour polar over monoclinic HfO2, at 6.25%, more than those with a low one (Al, Ga, In, Mg, Co and Ni): 42 of 42 pairs go the right way. This met our marks. The order within either group wasn't tested.", "Which way HfO2's phases move with more Y, Sr, Ba, Mg or Ce, against experiment: 5 of 6 go the right way. This met our marks. The wrong one is Mg's.", "Other dopants weren't checked, nor the effects of vacancies or strain.", "VASP's r²SCAN+rVV10 differs by 6% on 23 energies (of 36 meV per formula unit on average).", "In undoped crystals, on 33 energies (of 47 meV per formula unit on average), the differences from the RPA are 6% for r²SCAN+rVV10, 33% for r²SCAN, 13% for PBEsol, 35% for LDA and 50% for HSE06.", "A doped cell's stress-free phases are searched twice, the second time harder. So a lower form may remain.", "Another quasi-random arrangement of the dopants changed 84 energies between phases by 24% on average, and 28 meV per formula unit at most."], "energy_over_the_polar_phase_meV_per_formula_unit": {"monoclinic (P2₁/c)": {"r²SCAN+rVV10": -36.8, "r²SCAN": -52.4, "PBEsol": -52.6, "LDA": -40.9, "HSE06": -64.6, "methods_agree_on_the_sign": "yes"}, "antipolar orthorhombic (Pbca)": {"r²SCAN+rVV10": -15.3, "r²SCAN": -11.8, "PBEsol": -11.9, "LDA": -13.5, "HSE06": -9.6, "methods_agree_on_the_sign": "yes"}, "tetragonal (P4₂/nmc)": {"r²SCAN+rVV10": 12.0, "r²SCAN": 16.5, "PBEsol": 10.7, "LDA": -1.8, "HSE06": 12.4, "methods_agree_on_the_sign": "too close to tell"}}, "lowest_of_these": {"r²SCAN+rVV10": "monoclinic", "r²SCAN": "monoclinic", "PBEsol": "monoclinic", "LDA": "monoclinic", "HSE06": "monoclinic"}, "r²SCAN+rVV10_over_the_polar_phase_in_two_other_quasi_random_arrangements_searched_once_meV_per_formula_unit": [{"monoclinic": -29.3, "antipolar": -15.7, "tetragonal": 12.2}, {"monoclinic": -32.2, "antipolar": -5.9, "tetragonal": 4.7, "Pbcn": 110.0}], "changes": {"from": "Hf0.5Zr0.5O2, stress-free", "the monoclinic (P2₁/c) phase's energy over the polar phase's, in meV per formula unit": {"r²SCAN+rVV10": 2.1, "r²SCAN": 3.3, "PBEsol": 3.8, "LDA": 3.3, "HSE06": 1.0, "methods_agree_on_the_sign": "too close to tell"}, "the antipolar orthorhombic (Pbca) phase's energy over the polar phase's, in meV per formula unit": {"r²SCAN+rVV10": 1.5, "r²SCAN": 1.2, "PBEsol": 2.1, "LDA": 2.4, "HSE06": 0.9, "methods_agree_on_the_sign": "too close to tell"}, "the tetragonal (P4₂/nmc) phase's energy over the polar phase's, in meV per formula unit": {"r²SCAN+rVV10": -41.9, "r²SCAN": -39.9, "PBEsol": -39.8, "LDA": -41.0, "HSE06": -41.8, "methods_agree_on_the_sign": "yes"}, "the polar phase's gap, in eV": {"r²SCAN+rVV10": -2.51, "r²SCAN": -2.42, "PBEsol": -2.63, "LDA": -2.99, "HSE06": -2.14, "methods_agree_on_the_sign": "yes"}, "the polar phase's last filled and first empty levels, in eV": {"HSE06": [1.53, -0.62]}}, "phases": {"polar orthorhombic (Pca2₁)": {"search": "PET-MAD relaxed 171 starts, of which 170 kept this phase, and r²SCAN+rVV10 refined 14.", "r²SCAN+rVV10": {"a_b_c_A": [5.239, 5.033, 5.09], "volume_per_cation_site_A3": 33.55, "by_element": {"Mn": {"coordination": 5.4, "bond_A": 2.163, "bader_charge_e": 1.5}, "Hf": {"coordination": 6.6, "bond_A": 2.124, "bader_charge_e": 2.72}, "Zr": {"coordination": 6.6, "bond_A": 2.139, "bader_charge_e": 2.68}, "O": {"coordination": 3.4, "bond_A": 2.132, "bader_charge_e": -1.36}}, "mean_anion_shifts_from_fluorite_A": {"tetragonal_along_a": 0.335, "polar_along_c": 0.265, "antipolar_along_c": 0.27}, "moment_muB": 10.0, "rms_shift_from_the_pure_phase_A": 0.11}, "r²SCAN": {"a_b_c_A": [5.255, 5.046, 5.104]}, "PBEsol": {"a_b_c_A": [5.232, 5.028, 5.082]}, "LDA": {"a_b_c_A": [5.184, 4.989, 5.039]}, "gap_eV": {"r²SCAN+rVV10": 2.07, "r²SCAN": 2.16, "PBEsol": 1.4, "LDA": 1.06, "HSE06": 3.58}, "lowest_sites_found": [{"what": "anion vacancy", "bonded_sites": ["Hf", "Mn", "Zr"], "nearest_dopant_A": 2.0, "nearest_vacancy_A": 6.9}, {"what": "anion vacancy", "bonded_sites": ["Hf", "Mn", "Zr"], "nearest_dopant_A": 2.0, "nearest_vacancy_A": 6.9}]}, "monoclinic (P2₁/c)": {"search": "PET-MAD relaxed 171 starts, of which 171 kept this phase, and r²SCAN+rVV10 refined 12.", "r²SCAN+rVV10": {"a_b_c_A": [5.284, 5.119, 5.195], "angles_deg": [90.0, 90.0, 99.4], "volume_per_cation_site_A3": 34.66, "by_element": {"Mn": {"coordination": 5.6, "bond_A": 2.161, "bader_charge_e": 1.51}, "Hf": {"coordination": 6.6, "bond_A": 2.122, "bader_charge_e": 2.72}, "Zr": {"coordination": 6.5, "bond_A": 2.132, "bader_charge_e": 2.68}, "O": {"coordination": 3.4, "bond_A": 2.13, "bader_charge_e": -1.35}}, "moment_muB": 10.0}, "r²SCAN": {"a_b_c_A": [5.311, 5.141, 5.197], "angles_deg": [90.0, 90.0, 99.6]}, "PBEsol": {"a_b_c_A": [5.286, 5.121, 5.183], "angles_deg": [90.0, 90.0, 99.8]}, "LDA": {"a_b_c_A": [5.235, 5.077, 5.146], "angles_deg": [90.0, 90.0, 99.8]}, "gap_eV": {"r²SCAN+rVV10": 2.21, "r²SCAN": 2.34, "PBEsol": 1.5, "LDA": 1.1, "HSE06": 3.81}, "last_filled_and_first_empty_levels'_shifts_from_the_polar_phase_eV": {"HSE06": [-0.05, 0.18]}, "lowest_sites_found": [{"what": "anion vacancy", "bonded_sites": ["Hf", "Mn", "Zr"], "nearest_dopant_A": 2.1, "nearest_vacancy_A": 7.5}, {"what": "anion vacancy", "bonded_sites": ["Hf", "Mn", "Zr"], "nearest_dopant_A": 2.1, "nearest_vacancy_A": 7.5}]}, "antipolar orthorhombic (Pbca)": {"search": "PET-MAD relaxed 171 starts, of which 171 kept this phase, and r²SCAN+rVV10 refined 18.", "r²SCAN+rVV10": {"a_b_c_A": [5.236, 5.003, 5.089], "volume_per_cation_site_A3": 33.33, "by_element": {"Mn": {"coordination": 5.5, "bond_A": 2.175, "bader_charge_e": 1.51}, "Hf": {"coordination": 6.7, "bond_A": 2.122, "bader_charge_e": 2.72}, "Zr": {"coordination": 6.7, "bond_A": 2.146, "bader_charge_e": 2.69}, "O": {"coordination": 3.4, "bond_A": 2.134, "bader_charge_e": -1.36}}, "moment_muB": 10.0}, "r²SCAN": {"a_b_c_A": [5.246, 5.019, 5.104]}, "PBEsol": {"a_b_c_A": [5.227, 4.998, 5.081]}, "LDA": {"a_b_c_A": [5.186, 4.958, 5.037]}, "gap_eV": {"r²SCAN+rVV10": 2.19, "r²SCAN": 2.31, "PBEsol": 1.46, "LDA": 1.07, "HSE06": 3.76}, "last_filled_and_first_empty_levels'_shifts_from_the_polar_phase_eV": {"HSE06": [-0.19, 0.0]}, "lowest_sites_found": [{"what": "anion vacancy", "bonded_sites": ["Hf", "Mn", "Zr"], "nearest_dopant_A": 2.0, "nearest_vacancy_A": 6.5}, {"what": "anion vacancy", "bonded_sites": ["Hf", "Hf", "Mn"], "nearest_dopant_A": 2.0, "nearest_vacancy_A": 6.5}]}, "tetragonal (P4₂/nmc)": {"search": "PET-MAD relaxed 179 starts, of which 179 kept this phase, and r²SCAN+rVV10 refined 15.", "r²SCAN+rVV10": {"a_b_c_A": [5.157, 5.073, 5.071], "volume_per_cation_site_A3": 33.16, "by_element": {"Mn": {"coordination": 5.2, "bond_A": 2.13, "bader_charge_e": 1.53}, "Hf": {"coordination": 6.5, "bond_A": 2.13, "bader_charge_e": 2.73}, "Zr": {"coordination": 6.8, "bond_A": 2.157, "bader_charge_e": 2.69}, "O": {"coordination": 3.4, "bond_A": 2.144, "bader_charge_e": -1.36}}, "moment_muB": 10.0, "rms_shift_from_the_pure_phase_A": 0.2, "share_of_Hf_and_Zr_with_eight_bonds_of_those_that_vacancies_allow": 0.84}, "r²SCAN": {"a_b_c_A": [5.178, 5.085, 5.083]}, "PBEsol": {"a_b_c_A": [5.146, 5.066, 5.064]}, "LDA": {"a_b_c_A": [5.089, 5.024, 5.021]}, "gap_eV": {"r²SCAN+rVV10": 2.47, "r²SCAN": 2.54, "PBEsol": 1.74, "LDA": 1.45, "HSE06": 4.06}, "last_filled_and_first_empty_levels'_shifts_from_the_polar_phase_eV": {"HSE06": [0.13, 0.61]}, "lowest_sites_found": [{"what": "anion vacancy", "bonded_sites": ["Hf", "Mn", "Zr", "Zr"], "nearest_dopant_A": 2.1, "nearest_vacancy_A": 5.7}, {"what": "anion vacancy", "bonded_sites": ["Hf", "Hf", "Mn", "Zr"], "nearest_dopant_A": 2.1, "nearest_vacancy_A": 5.7}]}, "non-polar orthorhombic (Pbcn)": {"search": "PET-MAD relaxed 331 starts, of which 189 kept this phase, and r²SCAN+rVV10 refined 17.", "not_found": "In r²SCAN+rVV10 it relaxed to a structure nearer to the polar phase. It ended 0.11 Å rms from the pure polar phase, with 0 atoms over 0.7 Å from its sites, and 7% of the way to another variant of it. That end lies at +1.5 meV per formula unit from the polar phase."}}, "r²SCAN+rVV10_structure_of_the_polar_phase": {"cell_A": [[10.479, 0.0, 0.0], [0.0, 10.067, 0.0], [0.0, 0.0, 10.179]], "fractional_positions": {"Mn": "0.0262 0.0165 0.0155; 0.2263 0.5202 0.2602", "Hf": "0.0177 0.0104 0.4946; 0.9824 0.2404 0.7494; 0.0194 0.5066 0.4963; 0.9849 0.7428 0.2508; 0.2661 0.2418 0.5015; 0.2667 0.7406 0.4962; 0.5011 0.2363 0.2620; 0.4853 0.2397 0.7494; 0.5071 0.5078 0.9990; 0.5137 0.5108 0.4975; 0.4781 0.7383 0.2488; 0.7363 0.0109 0.7495; 0.7694 0.2408 0.9981; 0.7698 0.2411 0.5004; 0.7478 0.7358 0.0091", "Zr": "0.9884 0.2451 0.2461; 0.0181 0.5131 0.0050; 0.9900 0.7356 0.7348; 0.2340 0.0119 0.2525; 0.2278 0.0058 0.7481; 0.2591 0.2361 0.9834; 0.2335 0.5060 0.7474; 0.2612 0.7432 0.9979; 0.5154 0.0104 0.0039; 0.5167 0.0056 0.5014; 0.4822 0.7417 0.7487; 0.7440 0.0082 0.2457; 0.7330 0.5064 0.2520; 0.7333 0.5075 0.7537; 0.7649 0.7424 0.5010", "O": "0.1442 0.1556 0.1290; 0.1197 0.1509 0.3766; 0.1313 0.1443 0.6232; 0.1203 0.1530 0.8690; 0.0759 0.4124 0.1772; 0.1829 0.4101 0.4425; 0.0638 0.4110 0.6811; 0.1857 0.4142 0.9327; 0.1196 0.6651 0.1189; 0.1149 0.6519 0.3780; 0.1344 0.6442 0.6215; 0.1126 0.6424 0.8697; 0.0662 0.9189 0.2046; 0.1890 0.9162 0.4375; 0.0631 0.9097 0.6741; 0.1643 0.9029 0.9224; 0.3884 0.1380 0.1261; 0.3724 0.1080 0.3747; 0.3848 0.1060 0.6250; 0.3661 0.0997 0.8742; 0.4296 0.3427 0.4236; 0.3165 0.3359 0.6829; 0.4293 0.3406 0.9276; 0.3799 0.6088 0.1210; 0.3689 0.6086 0.3745; 0.3826 0.6046 0.6227; 0.3633 0.6073 0.8726; 0.3224 0.8519 0.1714; 0.4331 0.8413 0.4264; 0.3156 0.8387 0.6781; 0.4331 0.8444 0.9274; 0.6403 0.1440 0.1279; 0.6246 0.1414 0.3783; 0.6346 0.1465 0.6266; 0.6145 0.1442 0.8780; 0.5507 0.4076 0.1782; 0.6771 0.4044 0.4262; 0.5657 0.4099 0.6801; 0.6820 0.4132 0.9331; 0.6258 0.6404 0.1287; 0.6149 0.6450 0.3758; 0.6337 0.6421 0.6269; 0.6101 0.6436 0.8786; 0.5716 0.9071 0.1774; 0.6858 0.9089 0.4273; 0.5690 0.9090 0.6788; 0.6928 0.9098 0.9296; 0.8872 0.1124 0.1218; 0.8706 0.1067 0.3736; 0.8840 0.1057 0.6213; 0.8624 0.1129 0.8686; 0.8156 0.3422 0.1778; 0.9298 0.3435 0.4265; 0.8148 0.3414 0.6770; 0.9288 0.3516 0.9230; 0.8750 0.6035 0.1253; 0.8651 0.6066 0.3744; 0.8845 0.6018 0.6245; 0.8661 0.6424 0.8784; 0.8246 0.8429 0.1651; 0.9322 0.8406 0.4326; 0.8198 0.8415 0.6847"}}, "run_times": ["one phase's search with PET-MAD, and its r²SCAN+rVV10 relaxations in our DFT code, 20 runs (94 atoms): 1,172 to 7,392 s each on 8 vCPUs (AMD EPYC, Intel Xeon).", "tighter r²SCAN+rVV10 relaxations of the phases in our DFT code, 13 runs (94 atoms): 96 to 480 s each on 8 vCPUs (AMD EPYC, AMD EPYC 9755, Intel Xeon).", "r²SCAN+rVV10 single points in our DFT code, with a search for lower electronic states and Bader charges (94 atoms): 3,996 s on 8 vCPUs (Intel Xeon).", "the phases, bands and saddle relaxed again in r²SCAN, in our DFT code, with steps from PET-MAD (94 atoms): 13,051 s on 8 vCPUs (Intel Xeon).", "tighter r²SCAN relaxations of the phases in our DFT code (94 atoms): 466 s on 8 vCPUs (Intel Xeon).", "r²SCAN single points in our DFT code, with a search for lower electronic states (94 atoms): 2,591 s on 8 vCPUs (Intel Xeon).", "the phases, bands and saddle relaxed again in PBEsol, in our DFT code, with steps from PET-MAD (94 atoms): 4,951 s on 8 vCPUs (Intel Xeon).", "tighter PBEsol relaxations of the phases in our DFT code (94 atoms): 255 s on 8 vCPUs (Intel Xeon).", "PBEsol single points in our DFT code, with a search for lower electronic states (94 atoms): 1,434 s on 8 vCPUs (Intel Xeon).", "the phases, bands and saddle relaxed again in LDA, in our DFT code, with steps from PET-MAD (94 atoms): 3,288 s on 8 vCPUs (Intel Xeon).", "tighter LDA relaxations of the phases in our DFT code (94 atoms): 611 s on 8 vCPUs (Intel Xeon).", "LDA single points in our DFT code, with a search for lower electronic states (94 atoms): 897 s on 8 vCPUs (Intel Xeon).", "HSE06 single points in our DFT code, with a search for lower electronic states (94 atoms): 12,412 s on 16 vCPUs (Intel Xeon).", "r²SCAN+rVV10 single points in our DFT code, with a search for lower electronic states, 2 runs (94 atoms): 344 to 425 s each on 16 vCPUs (AMD EPYC)."]}